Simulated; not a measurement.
{"reaction": "[Co(NO₃)₂(H₂O)₃] + NO₃⁻ ⇌ [Co(NO₃)₃(H₂O)₃]⁻", "what": "Binding of NO₃⁻, to give Co(II) with 3 × nitrate, at a net charge of −1", "ligand": {"name": "nitrate", "as_a_neutral_molecule": "HNO₃", "SMILES_without_its_movable_protons,_and_with_its_donors_numbered": "[O-:1][N+]([O-:2])=[O:3]"}, "about": "An equilibrium in water at 25 °C and infinite dilution, of the sort that decides what wet etches, cleans and polishes dissolve and keep in solution. A complex here has one central atom, and is given in its lowest form found, with whatever number of bound waters that has. Ions and ligands are crossed to fill series, so many of these species would really precipitate, polymerise or react further, or form too slowly to be seen, and none of that is considered.", "series": ["Binding of NO₃⁻, to give M(II) with 3 × nitrate, at a net charge of −1", "Binding of L, with a charge of −1, to give Co(II) with 3 × L, at a net charge of −1", "Binding of NO₃⁻, to give Co(II) with n × nitrate, at a net charge of +2 − n"], "method": {"solvent": "There are two models of the water, both inside a continuum. The fuller one gives each solute 12 explicit outer waters, beyond any that are bound to its centre. The other has no outer waters. The continuum has no hydrogen bonds, and hydrates small or highly charged ions too weakly, so without outer waters a reaction that neutralises charge is often too favourable by many powers of ten.", "structures": "The learned potential OrbMol-v2, with a cheap continuum and corrections from DFT, searched the number of bound waters, the donors, the protons' places, the shape and the conformation. The lowest forms were then relaxed in B3LYP-D4 by PySCF, in C-PCM water with SMD's radii, with def2-SVP on H to F, def2-TZVP on heavier atoms (less the main groups' f functions), and diffuse functions on N, chalcogens and halogens. They were ranked by their free energy in ωB97M-V, the main method, less 8 kJ/mol for each bound water, which is our estimate of its gain from outer waters. The lowest was given outer waters, as were any close second and any likely form with one or two more bound waters, which may last only among outer ones. The lowest of those was then taken, by that method and the potential's vibrations, or by DFT's own where those were in doubt. It's used in every method. The model with no outer waters uses the form from which that cluster was begun, which needn't be its own lowest. Except under its clusters, a species is described below as it is with no outer waters.", "outer_waters": "The learned potential searched about 250 arrangements of the outer waters on that form, and B3LYP-D4 relaxed the whole of the likeliest cluster in which the solute keeps its protons and ligands. Its vibrations are from one-sided differences of DFT's forces, less the potential's estimate of their anharmonic error. A solute X has the chemical potential of X(H₂O)₁₂, less that of (H₂O)₁₂ at a twelfth of the liquid's concentration. One minimum so stands for the liquid's many arrangements. Bound waters may come off as it relaxes, which leaves more than 12 outer ones, and those further ones are subtracted at water's own chemical potential. The solute's conformation isn't searched again among the waters, so it may keep an inner hydrogen bond that they would really open. A free ligand, or an ion with only water's ligands, usually has the mean of two or three independent searches. Any CCSD(T) value with outer waters is ωB97M-V's, plus what CCSD(T) changes in the reaction without them, in which each proton is for this counted as H₃O⁺ less H₂O. There is none if a species has another form among the waters.", "free_energies": "All methods share the terms for nuclear motion: a rigid rotor with B3LYP-D4's unscaled harmonic vibrations, from differences of its forces, with Grimme's free-rotor entropy for modes under about 100 cm⁻¹. Small imaginary wavenumbers, which waters' nearly free turns often give, count as real. The terms include the spin's multiplicity and the symmetry number, which for a complex and its clusters is that of its donors on the nearest ideal polyhedron, halved if it's chiral and its ligand isn't. A linear complex has the whole molecule's, if that is larger. Other forms, conformers and orbital degeneracy aren't counted. Solutes are at 1 mol/L, and water is the pure liquid.", "stand_ins": "So it searched again, with a closed-shell element standing in for the centre, for the forms and outer waters of [Co(NO₃)₃(H₂O)₃]⁻. DFT relaxed both results with the real element, and the second was taken if it was clearly lower or a new form.", "energies": "Final energies are single points by PySCF, in the def2-TZVPD basis with density fitting, in SMD's continuum of water at 25 °C, with SMD18's radii for Br and I and at least 2 Å for each metal. Elements past Kr have def2's scalar-relativistic core potentials, and there is no other relativity, no spin–orbit coupling and no counterpoise correction. The second continuum is C-PCM, with 1.2 times the van der Waals radii (1.32 Å for H, and at least 2.4 Å for metals) and no surface tensions. The values in a vacuum are on the same structures. There most ions with two or more negative charges don't bind their last electrons, which only the basis holds in. Open shells are unrestricted. Several fillings of the centre's open shell were tried where its levels lie close.", "water": "With outer waters, a water molecule's chemical potential is the step from (H₂O)₁₂ to (H₂O)₁₃, by the means of about 16 searches of each. Without them, it's that of one molecule in the continuum, at 55.34 mol/L.", "properties": "Charges, spins and Wiberg's bond orders are of ωB97M-V's orbitals in SMD, in intrinsic atomic orbitals that are built on the free atoms' Hartree–Fock orbitals. The frontier levels are that calculation's too, where the lowest empty one is often a diffuse state, and the dipole is about the centre of mass.", "tests": "Of 464 species that were searched again with twice the starts, 13 came out over 14 kJ/mol lower with outer waters, which is 2.5 powers of ten in a constant, and 13 as much higher. The largest fall was 25 kJ/mol. Of 925 searches of outer waters on ions that had several, 1 ended over 25 kJ/mol above their middle one, or the lower of two. Such a stray is left out, but wouldn't be noticed in a complex with a ligand, which nearly always has only one. In 189 reactions with no outer waters, ωB97M-V/def2-QZVPPD was 2.9 kJ/mol from the main method on average (4.2% of their free energies' mean size). In 189 reactions with no outer waters, ωB97M-V by Psi4 was 0.9 kJ/mol from the main method on average (1.3% of their free energies' mean size).", "runs": "The runs below include those on rival forms, whose warnings needn't apply to the forms that are used."}, "results": [{"model": "with 12 outer waters", "equation": "[Co(NO₃)₂(H₂O)₃] + NO₃⁻ ⇌ [Co(NO₃)₃(H₂O)₃]⁻", "known_error": "Against 553 binding constants that were measured, or follow from measured constants, ωB97M-V's values with 12 outer waters were 2.5 powers of ten off on average (50% of their mean size), with a mean error of +1.8. The other methods' average misses were: PBE0-D3(BJ) 3.3, r²SCAN-D4 2.9, CCSD(T) 2.5 (on 131). Between like-charged cases that differ only in the ion or the ligand, the 2741 changes were off by 67% of their measured mean size, and 92% of the 1754 of a power of ten or more had the right sign. Within one oxidation state, the 2708 changes were off by 67% of their measured mean size, and 92% of the 1736 of a power of ten or more had the right sign. The check of ωB97M-V, whose marks were 2 powers of ten, 50% and 85%, was missed. For the 270 with a ligand that we class, like this one, as binding by one donor, the mean error was +0.3, with a standard deviation of 1.9. For the 16 with this case's charges, the mean error was −0.1, with a standard deviation of 2.0. For the 52 with this ion, the mean error was +2.8, with a standard deviation of 2.4. For the 27 with this ligand, the mean error was +0.6, with a standard deviation of 1.5.", "scatter": "Independent searches of one solute's outer waters scatter by about 6 kJ/mol, which here is a standard deviation of about 1.5 in the value.", "log₁₀ K of binding": {"ωB97M-V": 0.2, "PBE0-D3(BJ)": -0.5, "r²SCAN-D4": -0.2}, "agreement": "The 3 methods differ in sign, and span 0.7. They share the structures and the model of the water, whose errors aren't in that spread."}, {"model": "with no outer waters", "equation": "[Co(NO₃)₂(H₂O)₃] + NO₃⁻ ⇌ [Co(NO₃)₃(H₂O)₃]⁻", "known_error": "Against 553 binding constants that were measured, or follow from measured constants, ωB97M-V's values with no outer waters were 9.3 powers of ten off on average (185% of their mean size), with a mean error of +9.3. The other methods' average misses were: PBE0-D3(BJ) 10.0, r²SCAN-D4 10.1, LC-ωPBE-D3(BJ) 10.4, CCSD(T) 9.1 (on 188). Between like-charged cases that differ only in the ion or the ligand, the 2741 changes were off by 121% of their measured mean size, and 93% of the 1754 of a power of ten or more had the right sign. Within one oxidation state, the 2708 changes were off by 120% of their measured mean size, and 93% of the 1736 of a power of ten or more had the right sign. The check of ωB97M-V, whose marks were 2 powers of ten, 50% and 85%, was missed. For the 270 with a ligand that we class, like this one, as binding by one donor, the mean error was +6.9, with a standard deviation of 5.1. For the 16 with this case's charges, the mean error was +8.7, with a standard deviation of 4.2. For the 52 with this ion, the mean error was +7.8, with a standard deviation of 5.1. For the 27 with this ligand, the mean error was +2.0, with a standard deviation of 1.7.", "log₁₀ K of binding": {"ωB97M-V": -0.6, "PBE0-D3(BJ)": -0.1, "r²SCAN-D4": -0.2, "LC-ωPBE-D3(BJ)": -1.3}, "agreement": "The 4 methods agree in sign, and span 1.2. They share the structures and the model of the water, whose errors aren't in that spread.", "in_another_continuum": {"ωB97M-V in C-PCM": 0.9}}], "free_energy's_parts_kJ_per_mol": {"ωB97M-V energy in a vacuum": -229.4, "ωB97M-V SMD solvation": 182.8, "B3LYP-D4 nuclear motion, with spin and symmetry": 49.9, "total with no outer waters": 3.2, "ωB97M-V change to the model with outer waters": -4.6, "total with 12 outer waters": -1.3}, "species": [{"species": "[Co(NO₃)₂(H₂O)₃]", "spin": "quartet", "spins_tried": ["quartet"], "ωB97M-V_⟨S²⟩": 3.755, "coordination_number": 7, "shape": "distorted pentagonal bipyramidal", "opposite_each_other": ["H₂O and H₂O", "O of NO₃ and O of NO₃"], "bonds_to_the_centre": [{"donor": "O of NO₃", "B3LYP-D4_lengths_Å": [2.212, 2.228, 2.254, 2.271], "ωB97M-V_bond_orders": [0.14, 0.13, 0.13, 0.12]}, {"donor": "H₂O", "B3LYP-D4_lengths_Å": [2.122, 2.127, 2.134], "ωB97M-V_bond_orders": [0.16, 0.16, 0.15]}], "ωB97M-V_charges_e": {"Co": 1.42, "NO₃, on average": -0.84, "H₂O, on average": 0.09}, "ωB97M-V_spin_on_the_centre": 2.79, "most_positive_proton": {"on": "O", "ωB97M-V_charge_e": 0.435, "B3LYP-D4_bond_length_Å": 0.971}, "ωB97M-V_levels_eV": {"highest filled": -10.333, "lowest empty": 0.577}, "ωB97M-V_dipole_D": 14.01, "ωB97M-V_SMD_solvation_energy_kJ_per_mol": -171.1, "B3LYP-D4_zero_point_energy_kJ_per_mol": 276.9, "symmetry_number": 2, "searched": {"relaxations by the learned potential": 792, "constitutions ranked by DFT": 50, "forms that DFT began to relax": 14}, "other_forms": [{"form": "[Co(NO₃)₂(H₂O)₄]", "spin": "quartet", "shape": "octahedral", "donors": {"O of NO₃": 2, "H₂O": 4}, "free_energy_above_it_with_no_outer_waters_kJ_per_mol": {"ωB97M-V": 5.7, "PBE0-D3(BJ)": 0.5, "r²SCAN-D4": 6.9, "LC-ωPBE-D3(BJ)": 5.5}}, {"form": "[Co(NO₃)₂(H₂O)₃]", "spin": "quartet", "shape": "octahedral", "donors": {"O of NO₃": 3, "H₂O": 3}, "free_energy_above_it_with_no_outer_waters_kJ_per_mol": {"ωB97M-V": 4.5, "PBE0-D3(BJ)": -0.8, "r²SCAN-D4": 5.4, "LC-ωPBE-D3(BJ)": 1.1}}], "forms_compared_with_outer_waters": {"about": "Each is from its own search, and as DFT left it. Their free energies are by ωB97M-V and the learned potential's vibrations, and are unsure by about 10 kJ/mol. ", "forms": [{"form": "[Co(NO₃)₂(H₂O)₃]", "spin": "quartet", "shape": "octahedral", "donors": {"O of NO₃": 3, "H₂O": 3}, "free_energy_kJ_per_mol": 0}, {"form": "[Co(NO₃)₂(H₂O)₄]", "spin": "quartet", "shape": "octahedral", "donors": {"O of NO₃": 2, "H₂O": 4}, "free_energy_kJ_per_mol": 2}]}, "its_clusters_with_outer_waters": [{"its_form_in_this_cluster": {"form": "[Co(NO₃)₂(H₂O)₃]", "spin": "quartet", "shape": "octahedral", "donors": {"O of NO₃": 3, "H₂O": 3}}, "hydrogen_bonds_given_to_the_outer_waters": 6, "hydrogen_bonds_taken_from_them": 6, "ωB97M-V_charge_on_them_e": 0.21, "B3LYP-D4_bonds_to_the_centre_Å": {"O of NO₃": [2.144, 2.196, 2.218], "H₂O": [2.071, 2.073, 2.107]}, "ωB97M-V_chemical_potential_less_that_with_no_outer_waters_kJ_per_mol": -19.1}]}, {"species": "NO₃⁻", "spin": "singlet", "ωB97M-V_most_negative_donor's_charge_e": -0.6, "ωB97M-V_levels_eV": {"highest filled": -9.76, "lowest empty": 1.329}, "ωB97M-V_dipole_D": 0.0, "ωB97M-V_SMD_solvation_energy_kJ_per_mol": -255.6, "B3LYP-D4_zero_point_energy_kJ_per_mol": 36.6, "symmetry_number": 6, "searched": {"relaxations by the learned potential": 132, "constitutions ranked by DFT": 1, "forms that DFT began to relax": 1}, "its_clusters_with_outer_waters": [{"hydrogen_bonds_given_to_the_outer_waters": 0, "hydrogen_bonds_taken_from_them": 5, "ωB97M-V_charge_on_them_e": -0.22, "ωB97M-V_chemical_potential_less_that_with_no_outer_waters_kJ_per_mol": 8.0}, {"hydrogen_bonds_given_to_the_outer_waters": 0, "hydrogen_bonds_taken_from_them": 5, "ωB97M-V_charge_on_them_e": -0.22, "ωB97M-V_chemical_potential_less_that_with_no_outer_waters_kJ_per_mol": 6.3}, {"hydrogen_bonds_given_to_the_outer_waters": 0, "hydrogen_bonds_taken_from_them": 6, "ωB97M-V_charge_on_them_e": -0.24, "ωB97M-V_chemical_potential_less_that_with_no_outer_waters_kJ_per_mol": 8.5}]}, {"species": "[Co(NO₃)₃(H₂O)₃]⁻", "spin": "quartet", "spins_tried": ["quartet"], "ωB97M-V_⟨S²⟩": 3.755, "coordination_number": 6, "shape": "octahedral", "opposite_each_other": ["H₂O and O of NO₃", "H₂O and O of NO₃", "H₂O and O of NO₃"], "bonds_to_the_centre": [{"donor": "O of NO₃", "B3LYP-D4_lengths_Å": [2.123, 2.126, 2.143], "ωB97M-V_bond_orders": [0.16, 0.16, 0.15]}, {"donor": "H₂O", "B3LYP-D4_lengths_Å": [2.107, 2.113, 2.121], "ωB97M-V_bond_orders": [0.17, 0.17, 0.16]}], "ωB97M-V_charges_e": {"Co": 1.42, "NO₃, on average": -0.84, "H₂O, on average": 0.04}, "ωB97M-V_spin_on_the_centre": 2.79, "most_positive_proton": {"on": "O", "ωB97M-V_charge_e": 0.432, "B3LYP-D4_bond_length_Å": 0.971}, "ωB97M-V_levels_eV": {"highest filled": -10.123, "lowest empty": 0.385}, "ωB97M-V_dipole_D": 14.72, "ωB97M-V_SMD_solvation_energy_kJ_per_mol": -243.9, "B3LYP-D4_zero_point_energy_kJ_per_mol": 321.6, "symmetry_number": 3, "searched": {"relaxations by the learned potential": 616, "constitutions ranked by DFT": 44, "forms that DFT began to relax": 18}, "other_forms": [{"form": "[Co(NO₃)₃(H₂O)]⁻", "spin": "quartet", "shape": "capped trigonal prismatic", "donors": {"O of NO₃": 6, "H₂O": 1}, "free_energy_above_it_with_no_outer_waters_kJ_per_mol": {"ωB97M-V": -11.7, "PBE0-D3(BJ)": -10.2, "r²SCAN-D4": -15.2, "LC-ωPBE-D3(BJ)": -17.7}}, {"form": "[Co(NO₃)₃(H₂O)₂]⁻", "spin": "quartet", "shape": "capped trigonal prismatic", "donors": {"O of NO₃": 5, "H₂O": 2}, "free_energy_above_it_with_no_outer_waters_kJ_per_mol": {"ωB97M-V": -1.8, "PBE0-D3(BJ)": 2.4, "r²SCAN-D4": -3.3, "LC-ωPBE-D3(BJ)": -2.0}}], "B3LYP-D4_harmonic_wavenumbers_cm⁻¹": "5i 25 29 38 42 50 71 98 108 124 128 132 138 149 163 168 197 206 211 216 246 272 321 326 341 361 418 503 569 614 658 721 722 738 753 754 757 790 796 827 827 830 1101 1104 1108 1321 1327 1345 1450 1453 1456 1567 1588 1591 3453 3473 3636 3748 3791 3802", "B3LYP-D4_atoms_Å": "Co 0.000 0.000 0.000; O 0.162 -0.107 -2.134; N -0.223 -1.068 -2.872; O -0.902 -1.992 -2.377; O 0.085 -1.064 -4.068; O 3.098 -1.017 -0.544; N 3.054 0.214 -0.346; O 1.985 0.750 0.092; O 4.036 0.932 -0.555; O -0.638 2.002 -0.317; N -0.534 3.021 0.438; O -0.688 4.143 -0.051; O -0.288 2.874 1.653; O -2.021 -0.614 -0.184; O -0.144 0.206 2.092; O 0.664 -2.000 0.161; H -2.014 -1.317 -0.863; H -2.412 -1.008 0.613; H 0.659 -0.077 2.558; H -0.189 1.186 2.200; H 0.250 -2.541 -0.532; H 1.613 -1.915 -0.090", "forms_compared_with_outer_waters": {"about": "Each is from its own search, and as DFT left it. Their free energies are by ωB97M-V and the learned potential's vibrations, and are unsure by about 10 kJ/mol. ", "forms": [{"form": "[Co(NO₃)₃(H₂O)₃]⁻", "spin": "quartet", "shape": "octahedral", "donors": {"O of NO₃": 3, "H₂O": 3}, "free_energy_kJ_per_mol": 0}, {"form": "[Co(NO₃)₃(H₂O)]⁻", "spin": "quartet", "shape": "tetrahedral", "donors": {"O of NO₃": 3, "H₂O": 1}, "free_energy_kJ_per_mol": 33}]}, "its_clusters_with_outer_waters": [{"hydrogen_bonds_given_to_the_outer_waters": 3, "hydrogen_bonds_taken_from_them": 9, "ωB97M-V_charge_on_them_e": -0.03, "B3LYP-D4_bonds_to_the_centre_Å": {"O of NO₃": [2.159, 2.165, 2.173], "H₂O": [2.068, 2.093, 2.095]}, "ωB97M-V_chemical_potential_less_that_with_no_outer_waters_kJ_per_mol": -16.1}], "the_first_cluster's_B3LYP-D4_atoms_Å": "Co 0.000 0.000 0.000; O 0.795 -0.064 -2.006; N 0.239 -0.050 -3.136; O -1.003 0.048 -3.234; O 0.946 -0.145 -4.155; O 3.133 -1.016 0.755; N 3.016 0.224 0.877; O 1.910 0.784 0.651; O 3.986 0.917 1.217; O -0.343 2.104 -0.419; N -0.670 3.030 0.384; O -0.527 4.206 0.034; O -1.136 2.744 1.509; O -1.947 -0.365 -0.676; O -0.605 0.089 2.004; O 0.602 -1.966 0.218; H -1.883 -0.259 -1.647; H -2.223 -1.309 -0.514; H 0.163 -0.017 2.631; H -0.937 1.005 2.107; H 0.502 -2.527 -0.608; H 1.561 -1.905 0.410; O 1.853 5.061 1.730; H 1.099 5.077 1.116; H 1.555 4.452 2.447; O -2.634 -2.877 -0.019; H -1.905 -3.462 -0.278; H -2.502 -2.711 0.949; O -1.931 -2.714 -3.417; H -1.904 -3.068 -4.319; H -1.780 -1.757 -3.523; O 4.262 -1.347 -1.948; H 3.925 -1.345 -1.034; H 4.036 -0.454 -2.307; O 3.730 3.632 0.298; H 3.089 4.138 0.855; H 3.807 2.755 0.723; O 0.330 -3.463 -1.953; H 1.093 -3.218 -2.532; H -0.470 -3.216 -2.471; O 2.444 -2.666 -3.552; H 3.117 -2.264 -2.948; H 2.035 -1.893 -3.980; O 2.183 2.960 -1.869; H 2.737 3.221 -1.091; H 1.355 2.624 -1.481; O 1.506 -0.298 3.611; H 1.286 -0.390 4.552; H 1.921 -1.142 3.372; O 3.516 0.975 -3.241; H 2.769 0.546 -3.698; H 3.075 1.682 -2.707; O -2.294 -2.066 2.569; H -1.711 -1.288 2.414; H -1.779 -2.652 3.143; O 0.891 3.207 3.561; H 0.111 2.988 3.017; H 0.525 3.585 4.375"}], "run_times": ["a search by a learned potential (OrbMol-v2, with a cheap continuum), with single points by B3LYP-D4 in C-PCM water in PySCF (21 atoms): 411 s on 16 vCPUs (AMD EPYC).", "relaxation of the likeliest forms by B3LYP-D4 in C-PCM water, in PySCF, 4 runs (21 to 25 atoms): 1,725 to 2,526 s each on 16 vCPUs (AMD EPYC).", "a search by a learned potential (OrbMol-v2, with a cheap continuum), with single points and forces by B3LYP-D4 in C-PCM water in PySCF, 3 runs (21 to 22 atoms): 629 to 1,073 s each on 16 vCPUs (AMD EPYC).", "a search by a learned potential (OrbMol-v2, with a cheap continuum), with single points by B3LYP-D4 in C-PCM water in PySCF, 2 runs (3 to 4 atoms): 18 to 36 s each on 8 vCPUs (AMD EPYC).", "relaxation of the likeliest forms by B3LYP-D4 in C-PCM water, in PySCF, 2 runs (3 to 4 atoms): 17 to 21 s each on 4 vCPUs (AMD EPYC).", "vibrations by B3LYP-D4 in C-PCM water, in PySCF, 2 runs (3 to 4 atoms): 5 to 14 s each on 4 vCPUs (AMD EPYC, Intel Xeon).", "def2-TZVPD single points in PySCF, in four functionals in SMD water, and in ωB97M-V also in C-PCM and a vacuum, 7 runs (3 to 21 atoms): 11 to 1,617 s each on 4 vCPUs (AMD EPYC, Intel Xeon).", "vibrations by B3LYP-D4 in C-PCM water, in PySCF, 6 runs (16 to 22 atoms): 539 to 1,986 s each on 16 vCPUs (AMD EPYC, Intel Xeon).", "a search of outer waters by a learned potential (OrbMol-v2, with a cheap continuum), 7 runs (40 to 58 atoms): 620 to 1,259 s each on 32 vCPUs (AMD EPYC).", "relaxation with outer waters by B3LYP-D4 in C-PCM water, in PySCF, 6 runs (52 to 58 atoms): 1,831 to 5,083 s each on 32 vCPUs (AMD EPYC, Intel Xeon).", "def2-TZVPD single points in PySCF, in three functionals in SMD water, 4 runs (52 to 58 atoms): 825 to 1,635 s each on 32 vCPUs (AMD EPYC, Intel Xeon).", "vibrations with outer waters by B3LYP-D4 in C-PCM water, in PySCF, 12 runs (40 to 58 atoms): 1,091 to 7,405 s each on 32 vCPUs (AMD EPYC, Intel Xeon).", "relaxation with outer waters by B3LYP-D4 in C-PCM water, in PySCF, 3 runs (40 atoms): 320 to 703 s each on 16 vCPUs (AMD EPYC, Intel Xeon).", "def2-TZVPD single points in PySCF, in three functionals in SMD water, 3 runs (40 atoms): 1,095 to 1,129 s each on 8 vCPUs (Intel Xeon).", "a search by a learned potential (OrbMol-v2, with a cheap continuum and a closed-shell stand-in for the centre), with single points and forces by B3LYP-D4 in C-PCM water in PySCF (25 atoms): 2,465 s on 16 vCPUs (Intel Xeon).", "def2-TZVPD single points in PySCF, in four functionals in SMD water, and in ωB97M-V also in C-PCM and a vacuum, 4 runs (19 to 22 atoms): 613 to 1,321 s each on 8 vCPUs (AMD EPYC, Intel Xeon).", "a search of outer waters by a learned potential (OrbMol-v2, with a cheap continuum), with a closed-shell stand-in for the centre, 2 runs (52 to 58 atoms): 1,484 to 1,658 s each on 32 vCPUs (AMD EPYC)."]}